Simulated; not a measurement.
{"formula": "NaNb10O18", "space_group": "P2_1/c", "property": "electric field gradients and quadrupole couplings", "method": {"name": "r²SCAN", "program": "dft", "known_error": "In our tests on 74 crystals, none a known magnet or with a U, 83 quadrupole couplings lay typically 10% from the measured ones, but small ones can be far off, and in four salts with nearly degenerate d orbitals Fe's Mössbauer splittings were mostly 1.6 to 3 times too large."}, "notes": ["The gradients are for atoms at rest. Vzz is the tensor's principal value of largest size. A coupling is the size of eQVzz/h, for the isotope's tabulated quadrupole moment Q (Stone, IAEA, INDC(NDS)-0833, 2021). A site's number counts its element's sites in the structure's order.", "The gradients are those of the magnetic state, whose order, uneven filling of the orbitals or slight distortion can give a site a gradient or an asymmetry that the structure's symmetry forbids. Where it makes a site's atoms differ, the largest is given. An NQR line leaves out the hyperfine field of that order, which would split it.", "The remaining notes are on the crystal's structure and ground state.", "r²SCAN can choose the wrong magnetic order, or give one to a crystal that really has none."], "caution": "Some of these results are doubtful; see the notes after them.", "structure": {"cell": {"a": 7.851, "b": 9.34, "c": 10.313, "beta": 110.56}, "sites": [["Na", "2a", 0, 0, 0], ["Nb", "4e", 0.0038, 0.1157, 0.6688], ["Nb", "4e", 0.1795, 0.6299, 0.1223], ["Nb", "4e", 0.1967, 0.127, 0.4824], ["Nb", "4e", 0.3953, 0.1133, 0.2713], ["Nb", "4e", 0.3974, 0.6288, 0.4397], ["O", "4e", 0.0097, 0.2385, 0.8499], ["O", "4e", 0.1973, 0.7473, 0.4607], ["O", "4e", 0.2, 0.0066, 0.3027], ["O", "4e", 0.201, 0.5132, 0.304], ["O", "4e", 0.2034, 0.2475, 0.1473], ["O", "4e", 0.3934, 0.0089, 0.0986], ["O", "4e", 0.4007, 0.5039, 0.1081], ["O", "4e", 0.4123, 0.7337, 0.2746], ["O", "4e", 0.4173, 0.2442, 0.4313]], "relaxed_in": "r²SCAN", "starting_structure": "a calculated one from the Materials Project"}, "values": {"sites": {"Na": {"Vzz_1e21_V_per_m2": -0.49, "asymmetry": 0.33, "Vzz_axis": "towards a neighbouring O", "isotope": "23Na", "quadrupole_coupling_size_MHz": 1.24, "highest_NQR_line_MHz": 0.633}, "Nb1": {"Vzz_1e21_V_per_m2": -9.98, "asymmetry": 0.08, "isotope": "93Nb", "quadrupole_coupling_size_MHz": 77.2, "highest_NQR_line_MHz": 12.9}, "Nb2": {"Vzz_1e21_V_per_m2": -6.55, "asymmetry": 0.43, "isotope": "93Nb", "quadrupole_coupling_size_MHz": 50.7, "highest_NQR_line_MHz": 8.32}, "Nb3": {"Vzz_1e21_V_per_m2": 5.87, "asymmetry": 0.43, "isotope": "93Nb", "quadrupole_coupling_size_MHz": 45.4, "highest_NQR_line_MHz": 7.45}, "Nb4": {"Vzz_1e21_V_per_m2": -4.61, "asymmetry": 0.86, "isotope": "93Nb", "quadrupole_coupling_size_MHz": 35.7, "highest_NQR_line_MHz": 5.58}, "Nb5": {"Vzz_1e21_V_per_m2": 2.8, "asymmetry": 0.74, "isotope": "93Nb", "quadrupole_coupling_size_MHz": 21.6, "highest_NQR_line_MHz": 3.44}, "O1": {"Vzz_1e21_V_per_m2": 1.4, "asymmetry": 0.42, "isotope": "17O", "quadrupole_coupling_size_MHz": 0.866, "highest_NQR_line_MHz": 0.252}, "O2": {"Vzz_1e21_V_per_m2": 1.57, "asymmetry": 0.61, "isotope": "17O", "quadrupole_coupling_size_MHz": 0.974, "highest_NQR_line_MHz": 0.275}, "O3": {"Vzz_1e21_V_per_m2": 2.55, "asymmetry": 0.96, "isotope": "17O", "quadrupole_coupling_size_MHz": 1.58, "highest_NQR_line_MHz": 0.42}, "O4": {"Vzz_1e21_V_per_m2": -1.47, "asymmetry": 0.38, "isotope": "17O", "quadrupole_coupling_size_MHz": 0.913, "highest_NQR_line_MHz": 0.267}, "O5": {"Vzz_1e21_V_per_m2": 1.24, "asymmetry": 0.64, "isotope": "17O", "quadrupole_coupling_size_MHz": 0.767, "highest_NQR_line_MHz": 0.216}, "O6": {"Vzz_1e21_V_per_m2": -2.35, "asymmetry": 0.19, "isotope": "17O", "quadrupole_coupling_size_MHz": 1.46, "highest_NQR_line_MHz": 0.434}, "O7": {"Vzz_1e21_V_per_m2": 1.38, "asymmetry": 0.8, "isotope": "17O", "quadrupole_coupling_size_MHz": 0.857, "highest_NQR_line_MHz": 0.234}, "O8": {"Vzz_1e21_V_per_m2": 1.82, "asymmetry": 0.89, "isotope": "17O", "quadrupole_coupling_size_MHz": 1.13, "highest_NQR_line_MHz": 0.304}, "O9": {"Vzz_1e21_V_per_m2": -2.79, "asymmetry": 0.49, "isotope": "17O", "quadrupole_coupling_size_MHz": 1.73, "highest_NQR_line_MHz": 0.496}}}, "ground_state": {"method": "r²SCAN", "program": "dft", "energy_above_hull_meV_per_atom": 9, "magnetic_order": "ferromagnetic", "kind_of_order_is_decided_in_this_method": false}, "notes_on_the_results": {"notes": ["Where the asymmetry is near 1, Vzz's sign and axis say little.", "The remaining notes are on the crystal's structure and ground state.", "The magnetic order is undecided, since the lowest states are too close to rank with confidence.", "In r²SCAN, a gap as narrow as this crystal's is often half the real one, or less."]}, "run_times": {"this_property": ["r²SCAN single point with electric field gradients (58 atoms, 48 k-points, spin-polarised): 85 s on 16 vCPUs (AMD EPYC)."]}}